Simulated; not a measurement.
{"formula": "CsC8", "space_group": "P6/mmm", "property": "phonon-limited electrical resistivity", "method": {"name": "Harmonic phonons and their coupling to the electrons by linear response in r²SCAN, without spin–orbit coupling, and then the Boltzmann equation, whose result our own script scales to the converged plasma energy", "program": "dft", "known_error": "In our tests it gave 0.35 to 1.6 times the measured resistivities of 37 compounds, and typically 0.85 times."}, "notes": ["The mesh of phonons stands for a supercell 12 Å wide. The electrons' smearing of 0.4 eV, with which the phonons were calculated, can hide a weak charge-density wave. For the sums over the Fermi surface, the phonons and their coupling were interpolated onto a much denser mesh.", "The resistivity that is given without an axis is the inverse of the conductivity's mean over directions, the mean free path is a mean too, and the plasma energy a root mean square.", "In our tests on 20 superconductors, λ in r²SCAN was typically 1.5 times the value inferred from experiment."], "caution": "Some of these results are doubtful; see the notes after them.", "values": {"resistivity_300K_microohm_cm": 13, "resistivity_by_axis_300K_microohm_cm": {"a": 8.6, "c": 250}, "resistivity_rise_300K_percent_per_K": 0.52, "resistivity_77K_microohm_cm": 2.0, "resistivity_of_8nm_wire_along_best_of_three_axes_300K_microohm_cm": 16, "current_weighted_mean_free_path_300K_nm": 19, "drude_lifetime_300K_fs": 26, "electronic_thermal_conductivity_by_wiedemann_franz_300K_W_per_m_K": 58, "plasma_energy_eV": 3.9, "plasma_energy_by_axis_eV": {"a": 4.7, "c": 0.92}, "root_mean_square_fermi_speed_1e6_m_per_s": 0.62, "states_of_both_spins_at_fermi_level_per_eV_per_atom": 0.22, "electron_phonon_coupling_lambda": 0.38, "transport_electron_phonon_coupling": 0.41, "phonon_energy_below_which_half_of_the_transport_coupling_lies_meV": 86, "phonon_energy_below_which_half_of_the_resistivity_at_77K_lies_meV": 4.2}, "measured": ["Measured on CsC8 (phase not stated): plasma energy 2 eV (single crystal, along c, approximate, effective Drude value, E parallel to c, polarized optical reflectance)."], "structure": {"cell": {"a": 4.95, "c": 6.047}, "sites": [["Cs", "1a", 0, 0, 0], ["C", "2d", "1/3", "2/3", 0.5], ["C", "6m", 0.1665, 0.333, 0.5]], "relaxed_in": "r²SCAN", "starting_structure": "a calculated one from the Materials Project"}, "ground_state": {"method": "r²SCAN", "program": "dft", "energy_above_hull_meV_per_atom": 0, "magnetic_order": "none"}, "notes_on_the_results": {"notes": ["In μΩ cm, the resistivity is 1207 times the transport coupling, λ_tr, over the square of the plasma energy in eV, times 0.47 for how fully 300 K excites the phonons, and times 0.83 for the rest: the current favours the states that scatter least, and the bands change within kT of the Fermi level. The rise with temperature and the value at 77 K are by Ziman's formula, which at 77 K lay 10 to 80% above the full Boltzmann equation in our tests.", "The wire is a square one along a, the best of three directions at right angles, whose walls scatter every electron diffusely. Wires in other directions may differ: in our two tests on cubic metals, they gave up to 7% more in NiAl, and about twice as much in ReO₃.", "The mean free path isn't scaled to the converged plasma energy, and its convergence with the mesh for the Fermi surface wasn't checked. With an eighth of the points on the mesh for the Fermi surface, the resistivity comes out within 1%, and the wire's differs by under 1%. The full mesh's density of states is within 3% of the converged one. The phonons' own mesh wasn't refined. At q = (0.5, 0, 0) and q = (0.5, 0, 0.5) in the reciprocal axes of the cell that is given, where a distortion would double the primitive cell, the phonons are merely interpolated, so an instability there could be missed."]}, "run_times": {"this_property": ["r²SCAN single point, 2 runs (9 atoms): 5 s (100 k-points) and 24 s (800 k-points) on 4 vCPUs (Intel Xeon).", "r²SCAN relaxation (9 atoms, 384 k-points, 4 steps): 10 s on 4 vCPUs (Intel Xeon).", "r²SCAN DFPT electron–phonon coupling with its ground state, Boltzmann resistivity and Eliashberg equations (9 atoms, 486 k-points, 18-point q-mesh, 9,216-point fine k- and q-mesh): 8.0 min on 60 vCPUs (Intel Xeon).", "Together these used 8.0 vCPU-hours."]}}